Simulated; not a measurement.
{"formula": "ZrNi", "space_group": "Cmcm", "property": "sound speeds, the Debye temperature, and rough estimates of the thermal conductivity", "method": {"name": "Christoffel's equation for sound, starting from the crystal as relaxed in vdW-DF3-opt2", "program": "VASP 6.6.1", "run_in": "vdW-DF3-opt2", "by_quantity": ["Debye temperature, longitudinal speed of sound, transverse speed of sound: vdW-DF3-opt2, from the elastic constants"], "in_general": "The elastic constants, from strained cells in the ground state's own method, give the speeds and the Debye temperature. Cahill's model gives the conductivity of a glass, and Slack's formula a rough one for the crystal, with no scattering calculated and the anharmonicity guessed from Poisson's ratio. In our test on 51 measured crystals, with r²SCAN's elastic constants, Slack's was typically off by a factor of 2.6, either way. The ground state's own program gives the stresses. Our own scripts fit the elastic constants to them, and apply the published formulas."}, "structure": {"cell": {"a": 3.286, "b": 9.919, "c": 4.032}, "sites": [["Zr", "4c", 0, 0.139, 0.25], ["Ni", "4c", 0, 0.4161, 0.25]], "relaxed_in": "vdW-DF3-opt2", "starting_structure": "a measured one from the Crystallography Open Database"}, "values": {"longitudinal_sound_speed_of_a_polycrystal_in_km/s": 5.13, "shear_sound_speed_of_a_polycrystal_in_km/s": 2.27, "Debye_mean_of_the_sound_speeds_in_km/s": 2.51, "highest_sound_speed_in_any_direction_in_km/s": 5.72, "lowest_sound_speed_in_any_direction_in_km/s": 1.22, "acoustic_impedance_of_a_polycrystal_in_MRayl": 38.9, "Debye_temperature_from_the_elastic_constants_in_K": 294, "least_lattice_thermal_conductivity_at_300_K_by_Cahill's_model_in_W/(m_K)": 0.75, "lattice_thermal_conductivity_at_300_K_by_Slack's_formula_in_W/(m_K)": null}, "notes_on_the_results": {"notes": ["Sound, from the elastic constants by VASP's vdW-DF3-opt2: in a polycrystal 5.13 km/s lengthwise and 2.27 in shear, from a bulk modulus of 147 GPa, a shear modulus of 38.9 GPa and a density of 7.58 g/cm³. Its acoustic impedance is 38.9 MRayl.", "The three waves' speeds in km/s are 4.99, 2.97 and 1.22 along a; 5.23, 3.29 and 1.22 along b; 5.23, 3.29 and 2.97 along c. Over all directions they range from 1.22 to 5.72.", "Debye temperature: 294 K, from a mean speed of 2.51 km/s, which is over the single crystal's directions and weights the slowest waves most.", "Cahill's model gives 0.75 W/(m K) at 300 K for the conductivity that its lattice would have as a glass, which is roughly the least that it could have.", "In vdW-DF3-opt2 it is a metal, whose electrons carry and scatter heat, so Slack's estimate is left out."]}, "run_times": {"this_calculation": ["The learned potential PET-OMat, finite-difference Hessian to precondition DFT's relaxation, 6 runs (4 atoms): 9 to 12 s each on 4 vCPUs (Intel Xeon), summing to 63 s.", "VASP, vdW-DF3-opt2 relaxation in a fixed cell for the elastic constants, 6 runs (4 atoms, 8,712 k-points): from 60 min (2 steps) to 97 min (3 steps) on 16 vCPUs, summing to 7.5 h.", "Together these used 121 vCPU-hours."]}}